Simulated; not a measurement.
{"formula": "BiCuNpO6", "space_group": "P-31c", "property": "band gap", "method": {"name": "HSE06, without phonons or spin–orbit coupling", "program": "dft", "known_error": "We have no test on such magnets, and in our tests on four magnetic dioxides of actinides HSE06 missed the measured gap by 0.3 eV on average."}, "notes": ["Spin–orbit coupling, which is left out, may narrow or close this gap.", "In our tests on 266 insulators with bismuth, it took 0.45 eV off the gap in the median, and up to 1.7.", "HSE06's band edges were sought on its k-mesh, at points where the ground state's bands lie at or near their edges, and where its own levels pointed to a narrower gap. So a place that symmetry doesn't fix is usually taken from those bands, and is only rough.", "HSE06 can hold up moments and open a false gap in a compound of more than divalent copper that is really a metal.", "HSE06 with spin–orbit coupling isn't set up here for magnets.", "Coordinates of k are in the reciprocal axes of the conventional cell.", "The remaining notes are on the crystal's structure and ground state.", "r²SCAN binds monovalent Cu in oxides too weakly against divalent Cu and the metal, by about 0.1 eV for each Cu atom in our test against measurement. So it makes Cu₂O unstable against CuO and Cu, though the real one is stable.", "A partly filled 5f shell has several states in r²SCAN, and a calculation can end in one that is up to 0.1 eV per atom above the lowest, with another gap and another ranking of the magnetic orders.", "The ground state's moments on neptunium are the spins alone, without the orbital moments that spin–orbit coupling brings. The real moments on neptunium, and their order, may be quite different, or they may vanish.", "r²SCAN puts the filled 5f levels of neptunium too high and the empty ones too low, so the real gap may be much wider than r²SCAN's, as it was by 1.5 to 2 eV in our tests of three dioxides.", "The ground state's two gaps alone don't show whether spin–orbit coupling has inverted the bands.", "r²SCAN can choose the wrong magnetic order, or give one to a crystal that really has none."], "structure": {"cell": {"a": 5.268, "c": 10.125}, "sites": [["Bi", "2b", 0, 0, 0], ["Cu", "2c", "1/3", "2/3", 0.25], ["Np", "2d", "2/3", "1/3", 0.25], ["O", "12i", -0.0086, 0.3524, 0.6392]], "relaxed_in": "r²SCAN", "starting_structure": "a calculated one from the Alexandria database"}, "values": {"band_gap_eV": 1.56, "gap_type": "indirect, but nearly direct", "valence_top_at": "near k = (0.33, 0.33, 0.18)", "conduction_bottom_at": "near k = (0, 0, 0.25)", "least_direct_gap_eV": 1.57, "least_direct_gap_at": "Γ", "band_gap_with_spin_orbit_eV": null}, "ground_state": {"method": "r²SCAN", "program": "dft", "energy_above_hull_meV_per_atom": 69, "band_gap_eV": 0.52, "band_gap_with_spin_orbit_eV": 0.34, "magnetic_order": "antiferromagnetic"}, "run_times": {"this_property": ["HSE06 single point with band energies, 2 runs (18 atoms, 32 k-points, bands at 2 k-points, spin-polarised): 2.1 to 5.0 min each on 16 vCPUs (Intel Xeon).", "PBEsol+U single point, 2 runs (18 atoms, 12 k-points, spin-polarised): 14 to 18 s each on 4 vCPUs (Intel Xeon).", "PBEsol+U search for the lowest filling of the orbitals (18 atoms, 12 k-points, spin-polarised, light settings): 40 s on 4 vCPUs (Intel Xeon).", "Together these used 2.0 vCPU-hours."]}}